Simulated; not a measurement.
{"formula": "Sc2Zr4Ga3C3", "space_group": "C2/c", "property": "Bader charges", "method": {"name": "r²SCAN, with Bader's analysis of the density", "program": "our DFT code", "known_error": "In our tests on over 100 crystals, our DFT code's and VASP's mean charges of an element differed by 0.01 e in the median, and by about 0.3 e at most, in perchlorates, where our DFT code's match a calculation with all the electrons."}, "notes": ["A Bader charge is not an oxidation state: in a salt it's usually smaller, and in an alloy it also counts how the atoms share the space.", "Our own script averages the atoms' charges, and gives any maximum of the density on a bond between two like atoms of a non-metal or metalloid to those atoms.", "Electrons between the atoms, as in an electride, count as an atom's unless the density has a maximum there."], "values": {"mean_charges_e": {"Sc": 1.63, "Zr": 1.65, "Ga": -1.1, "C": -2.19}, "mean_basin_volumes_Å3": {"Sc": 11.7, "Zr": 13.9, "Ga": 26.6, "C": 15.6}}, "structure": {"cell": {"a": 9.974, "b": 5.757, "c": 14.706, "beta": 103.21}, "sites": [["Sc", "8f", 0.0506, 0.082, 0.9065], ["Zr", "8f", 0.1122, 0.4135, 0.0863], ["Zr", "8f", 0.2225, 0.4179, 0.4136], ["Ga", "4e", 0, 0.4988, 0.25], ["Ga", "8f", 0.207, 0.1233, 0.2505], ["C", "4c", 0.25, 0.25, 0], ["C", "8f", 0.0838, 0.2514, 0.5001]], "relaxed_in": "r²SCAN", "starting_structure": "a calculated one from the Open Quantum Materials Database"}, "ground_state": {"method": "r²SCAN", "program": "our DFT code", "energy_above_hull_meV_per_atom": 76, "magnetic_order": "none"}, "run_times": {"this_property": ["Our DFT code, r²SCAN single point with Bader charges (24 atoms, 243 k-points): 54 s on 16 vCPUs (Intel Xeon)."]}}